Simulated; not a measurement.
{"formula": "CeMgNi4", "space_group": "F-43m", "property": "electron–phonon coupling and superconductivity", "method": {"name": "An attempt at harmonic phonons and their coupling to the electrons by linear response in r²SCAN, without spin–orbit coupling, and then at the isotropic Eliashberg equations, with an assumed μ* of 0.13, the conventional value (arXiv:cond-mat/9604124), which we take at the phonons' root mean square energy", "program": "dft", "known_error": "In our tests on 39 superconductors it gave 0.3 to 5.5 times the measured transition temperature, and typically 1.3 times, on 20 its λ was typically 1.5 times the value inferred from experiment, and a few metals that hardly superconduct, or don't, got transitions of up to 12 K, but no crystal in those tests has f electrons among its bands. Those runs had passed the checks that this one failed."}, "notes": ["The DFT code relaxed the crystal again in r²SCAN, where its volume is the same. Linear response gave its harmonic phonons and their coupling to the electrons, on a mesh that stands for a supercell 12 Å wide. The electrons' smearing of 0.4 eV, with which the phonons were calculated, can hide a weak charge-density wave. For the sums over the Fermi surface, the phonons and their coupling were interpolated onto a much denser mesh.", "r²SCAN treats the f electrons of Ce as ordinary band electrons, which is wrong where they are nearly localised. Their repulsion, which is left out, makes them heavier, and can break pairs or bind them without phonons, so the real heat capacity and transition may be quite different. Spin–orbit coupling is left out, which may matter with Ce.", "The remaining notes are on the crystal's structure and ground state.", "r²SCAN leaves the 4f electron of trivalent Ce at the Fermi level, which can make an insulator a metal. A partly filled 4f shell has several states in r²SCAN, and a calculation can end in one that is up to 0.1 eV per atom above the lowest."], "caution": "Some of these results are doubtful; see the notes after them.", "structure": {"cell": {"a": 6.962}, "sites": [["Ce", "4a", 0, 0, 0], ["Mg", "4c", 0.25, 0.25, 0.25], ["Ni", "16e", 0.6236, 0.6236, 0.6236]], "relaxed_in": "r²SCAN", "starting_structure": "a calculated one from the Materials Project"}, "values": {"electron_phonon_coupling_lambda": null, "superconducting_temperature_K": null}, "ground_state": {"method": "r²SCAN", "program": "dft", "energy_above_hull_meV_per_atom": 0, "magnetic_order": "none"}, "notes_on_the_results": {"notes": ["No value is given. It is a semimetal or a poor metal, with a plasma energy of 1.2 eV in r²SCAN, whose few carriers depend too much on the functional and the mesh.", "The run's numbers follow all the same. They may be far off.", "Coupling: λ = 0.05, with 0.23 states per eV per atom at r²SCAN's Fermi level. The density of states is averaged over much less than 0.1 eV, and a mean over that range differs from it. The phonons that couple have a logarithmic mean of 16.8 meV and a root mean square of 19.6 meV, so λ⟨ω²⟩ = 21 meV². That product goes inversely as the mass of the atoms that move, so it weighs light atoms most, and compares the strength of scattering only between crystals of like masses. The highest phonon is 38.3 meV.", "Phonons under 16.4 meV give half of λ. By wavevector, the 26% of the zone that couples most strongly gives half. The three lowest of the 18 branches give 20%. By the atoms that move, Ce gives 0.01, Mg gives 0.00 and Ni gives 0.04.", "Transition: the isotropic Eliashberg equations give none down to 0.1 K with an assumed repulsion of μ* = 0.13, or even 0.10.", "The coupling makes the electrons 1 + λ = 1.05 times as heavy, and with that their heat capacity over the temperature is γ = 3.39 mJ/(mol K²) per formula unit. The bands alone give a plasma energy of E = 1.2 eV and a Fermi speed of v = 0.18 × 10⁶ m/s, in the mean over directions. With no isotropic transition, no gap, penetration depth or coherence length is given.", "With an eighth of the points on the mesh for the Fermi surface, λ comes out 2% lower. The full mesh's density of states is within 3% of the converged one. The phonons' own mesh wasn't refined. At q = (0.5, 0.5, 0.5) in the reciprocal axes of the cell that is given, where a distortion would double the primitive cell, the phonons are merely interpolated, so an instability there could be missed."]}, "run_times": {"this_property": ["r²SCAN single point, 2 runs (6 atoms): 4 s (5×5×5 k-mesh) and 9 s (1,024 k-points) on 4 vCPUs (Intel Xeon).", "r²SCAN relaxation (6 atoms, 432 k-points, 2 steps): 6 s on 4 vCPUs (Intel Xeon).", "r²SCAN DFPT electron–phonon coupling with its ground state, Boltzmann resistivity and Eliashberg equations (6 atoms, 432 k-points, 16-point q-mesh, 8,192-point fine k- and q-mesh): 22 min on 16 vCPUs (Intel Xeon).", "Together these used 6.0 vCPU-hours."]}}